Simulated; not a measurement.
{"material": "amorphous Ca₀.₉Al₀.₁O₁.₀₅ on GaAs", "family": "amorphous insulators on silicon, germanium and other cubic channels", "design": {"channel": "GaAs", "host": "Ca", "guest": "Al", "share": 0.1, "nitrogen": 0}, "what": "one periodic stack of amorphous Ca₀.₉Al₀.₁O₁.₀₅ and GaAs(001), with two interfaces", "formula": "Al8Ca67Ga48As40O91", "method": "A stack is periodic, with two abrupt interfaces on GaAs(001), and has no native oxide, interlayer, hydrogen or fixed charge. Both of the channel's faces end in Ga. The insulator has just enough extra anions to take the electrons of the faces' cut bonds. The insulator was melted and quenched between the faces by the learned potential PET-MAD, with every mass set to 25 u, under restraints that keep the channel whole, its back bonds free of anions, the anions apart and the film unpolarised. Then r²SCAN relaxed it for up to about eight steps at one k-point, with the channel's inner planes held, and lined up the two sides by the potentials at their atoms. The insulator's edges are medians over 6 cells of the glass alone, which PET-MAD quenched and r²SCAN relaxed. They are from PBE0 with 1/ε∞ of exact exchange, in one snapshot of PET-MAD's zero-point and 300 K vibrations. The channel's edges are HSE06's at r²SCAN's lattice, with the valence edge raised as spin–orbit coupling raises r²SCAN's. The code is our DFT code, but for the channel's lattice and spin–orbit shift and the glass's ε∞, which are VASP's.", "check_against_measurements": {"summary": "This method failed its check, against internal photoemission from one group on 12 channels and photoemission from seven groups on silicon. Between channels, a change in the insulator's conduction edge over the channel's valence edge was 0.68 eV off (root mean square), where 0.5 was allowed and predicting no change gives 0.70. A change of insulator was 0.69 eV off for electrons, against 0.64, and 0.87 for holes, against 0.92. Without silica, both were about twice as far off as predicting no change. Against internal photoemission, the conduction edges of insulators other than silica lay 0.5 eV too low on silicon, on average, and 0.5 eV too high on germanium. Barriers for holes were 0.7 eV too high on average, and Al₂O₃'s and HfO₂'s on silicon 0.9 to 2.3 eV too high. Nine of the alloy channels weren't compared, SiGe among them. The channel's gap, which the barrier for electrons subtracts, is unchecked, as are the density, the permittivity and the bonds.", "properties": {}}, "caveats": ["The potential feels no long-range field, and it sets where the ions near the interface end up, and so the interface's dipole. Melting eight pairs again in r²SCAN moved their mean barriers by up to 0.7 eV, and the standard errors leave that out.", "A stack has a gap if r²SCAN gives it over 0.3 eV at its one k-point. The others are averaged in, and the mean is unsound if they are the majority.", "By our own rule, a cell is partly crystallised if its cations' strongest Bragg peak is over half a perfect crystal's. Glassy ones have 0.15 to 0.4 of it, and some lie between.", "The hybrid's gaps of these glasses can miss those of real films by about 2 eV either way. Silica's is 9.9 eV against a measured 8.9 (Afanas'ev and Stesmans, 2000)."], "this_stack": {"electron_barrier_ev": 1.769, "hole_barrier_ev": 2.297, "r2scan_gap_at_one_k_point_ev": 1.73}, "mean_of_all_stacks": {"electron_barrier_ev": 1.645, "hole_barrier_ev": 2.421, "percent_with_a_gap": 100.0}, "partly_crystallised": false, "strongest_bragg_peak_of_the_cations": 0.186, "mean_atom_of_the_channel_faces": {"bonds_to_insulator_anions": 1.938, "bonds_to_insulator_cations": 0.188, "bonds_along_the_face": 0.0, "share_with_under_four_bonds": 0.062}, "largest_force_left_ev_angstrom": 0.22, "quench_ps": 13.8, "structure_from_learned_potential": {"lattice_angstrom": [[11.336, 0.0, 0.0], [0.0, 11.336, 0.0], [0.0, 0.0, 40.441]], "sites_fractional": [["Ga", 0.0107, 0.9993, 0.3481], ["Ga", 0.2118, 0.2176, 0.3541], ["Ga", 0.9861, 0.4819, 0.3561], ["Ga", 0.273, 0.7711, 0.35], ["Ga", 0.493, 0.9808, 0.3461], ["Ga", 0.7861, 0.267, 0.3568], ["Ga", 0.5016, 0.4964, 0.3416], ["Ga", 0.7913, 0.7951, 0.3536], ["As", 0.123, 0.373, 0.3193], ["As", 0.3692, 0.1255, 0.3156], ["As", 0.1331, 0.8741, 0.3137], ["As", 0.3778, 0.6319, 0.3132], ["As", 0.637, 0.3651, 0.3158], ["As", 0.8816, 0.1323, 0.3168], ["As", 0.64, 0.8773, 0.315], ["As", 0.8845, 0.6322, 0.3194], ["Ga", 0.0019, 0.2525, 0.2804], ["Ga", 0.2518, 0.0019, 0.2793], ["Ga", 0.0022, 0.7497, 0.2809], ["Ga", 0.2503, 0.4993, 0.2806], ["Ga", 0.4992, 0.2497, 0.2805], ["Ga", 0.755, 0.0081, 0.2803], ["Ga", 0.5083, 0.7549, 0.2794], ["Ga", 0.7558, 0.5067, 0.2821], ["As", 0.125, 0.125, 0.2453], ["As", 0.375, 0.375, 0.2453], ["As", 0.125, 0.625, 0.2453], ["As", 0.375, 0.875, 0.2453], ["As", 0.625, 0.125, 0.2453], ["As", 0.875, 0.375, 0.2453], ["As", 0.625, 0.625, 0.2453], ["As", 0.875, 0.875, 0.2453], ["Ga", 0.0, 0.0, 0.2102], ["Ga", 0.25, 0.25, 0.2102], ["Ga", 0.0, 0.5, 0.2102], ["Ga", 0.25, 0.75, 0.2102], ["Ga", 0.5, 0.0, 0.2102], ["Ga", 0.75, 0.25, 0.2102], ["Ga", 0.5, 0.5, 0.2102], ["Ga", 0.75, 0.75, 0.2102], ["As", 0.125, 0.375, 0.1752], ["As", 0.375, 0.125, 0.1752], ["As", 0.125, 0.875, 0.1752], ["As", 0.375, 0.625, 0.1752], ["As", 0.625, 0.375, 0.1752], ["As", 0.875, 0.125, 0.1752], ["As", 0.625, 0.875, 0.1752], ["As", 0.875, 0.625, 0.1752], ["Ga", 0.0, 0.25, 0.1402], ["Ga", 0.25, 0.0, 0.1402], ["Ga", 0.0, 0.75, 0.1402], ["Ga", 0.25, 0.5, 0.1402], ["Ga", 0.5, 0.25, 0.1402], ["Ga", 0.75, 0.0, 0.1402], ["Ga", 0.5, 0.75, 0.1402], ["Ga", 0.75, 0.5, 0.1402], ["As", 0.125, 0.125, 0.1051], ["As", 0.375, 0.375, 0.1051], ["As", 0.125, 0.625, 0.1051], ["As", 0.375, 0.875, 0.1051], ["As", 0.625, 0.125, 0.1051], ["As", 0.875, 0.375, 0.1051], ["As", 0.625, 0.625, 0.1051], ["As", 0.875, 0.875, 0.1051], ["Ga", 0.0, 0.0006, 0.0698], ["Ga", 0.2545, 0.2498, 0.0683], ["Ga", 0.9993, 0.5031, 0.0705], ["Ga", 0.245, 0.7564, 0.0701], ["Ga", 0.498, 0.0048, 0.0674], ["Ga", 0.7478, 0.2505, 0.0697], ["Ga", 0.5023, 0.4997, 0.0699], ["Ga", 0.7479, 0.7556, 0.0689], ["As", 0.1326, 0.3901, 0.0359], ["As", 0.3829, 0.1355, 0.0286], ["As", 0.134, 0.8923, 0.0327], ["As", 0.3743, 0.6322, 0.0376], ["As", 0.6338, 0.3806, 0.0338], ["As", 0.8715, 0.1231, 0.0343], ["As", 0.6314, 0.8883, 0.0319], ["As", 0.8841, 0.6351, 0.0347], ["Ga", 0.0139, 0.2488, 0.0076], ["Ga", 0.2341, 0.0418, 0.9922], ["Ga", 0.9953, 0.7767, 0.0005], ["Ga", 0.2773, 0.5002, 0.9996], ["Ga", 0.4947, 0.2908, 0.9942], ["Ga", 0.774, 0.9893, 0.9925], ["Ga", 0.5112, 0.7429, 0.0036], ["Ga", 0.7422, 0.5322, 0.0003], ["Ca", 0.8061, 0.5724, 0.4074], ["O", 0.429, 0.9587, 0.5096], ["Ca", 0.4675, 0.6627, 0.8633], ["Ca", 0.3195, 0.2796, 0.4519], ["O", 0.6897, 0.4774, 0.6056], ["O", 0.8415, 0.4034, 0.8277], ["Ca", 0.2972, 0.6286, 0.4757], ["Ca", 0.6473, 0.5137, 0.8226], ["Ca", 0.0152, 0.012, 0.5361], ["Ca", 0.5203, 0.2442, 0.3878], ["Ca", 0.5987, 0.618, 0.6357], ["Al", 0.0593, 0.2322, 0.943], ["Ca", 0.4923, 0.3825, 0.6007], ["Ca", 0.5581, 0.9116, 0.9339], ["Ca", 0.8551, 0.445, 0.774], ["O", 0.6916, 0.4935, 0.444], ["O", 0.3879, 0.2446, 0.8897], ["Ca", 0.7827, 0.3856, 0.5652], ["Ca", 0.2964, 0.5631, 0.553], ["Ca", 0.4653, 0.4189, 0.7708], ["O", 0.2113, 0.0471, 0.5612], ["O", 0.1199, 0.0888, 0.3736], ["Ca", 0.8057, 0.0156, 0.4199], ["O", 0.5654, 0.2925, 0.954], ["O", 0.3871, 0.8723, 0.3653], ["O", 0.8645, 0.3312, 0.6414], ["O", 0.2891, 0.4752, 0.442], ["O", 0.7058, 0.0433, 0.8624], ["Ca", 0.5369, 0.674, 0.7225], ["Ca", 0.5751, 0.5916, 0.5495], ["O", 0.453, 0.5805, 0.5955], ["Ca", 0.3182, 0.04, 0.3949], ["Ca", 0.577, 0.6084, 0.9395], ["Ca", 0.4629, 0.9945, 0.742], ["O", 0.206, 0.7012, 0.3843], ["Ca", 0.7284, 0.8396, 0.8716], ["O", 0.4642, 0.6948, 0.6686], ["O", 0.1173, 0.1568, 0.98], ["Ca", 0.5395, 0.7926, 0.4953], ["O", 0.5803, 0.3956, 0.546], ["O", 0.6067, 0.937, 0.6013], ["Ca", 0.3072, 0.0942, 0.8025], ["O", 0.4724, 0.5081, 0.9001], ["Ca", 0.0862, 0.4771, 0.6027], ["O", 0.9177, 0.8636, 0.899], ["Ca", 0.0869, 0.3747, 0.5277], ["Ca", 0.3125, 0.6716, 0.6256], ["Ca", 0.0371, 0.7463, 0.413], ["Ca", 0.0609, 0.5029, 0.4555], ["Ca", 0.241, 0.1202, 0.9015], ["O", 0.4654, 0.3317, 0.7183], ["O", 0.4936, 0.8037, 0.7595], ["O", 0.4769, 0.1856, 0.5704], ["Ca", 0.2741, 0.1027, 0.5102], ["Ca", 0.0574, 0.7408, 0.882], ["Ca", 0.5051, 0.0885, 0.8566], ["O", 0.5191, 0.0402, 0.3877], ["O", 0.1375, 0.3382, 0.9214], ["Ca", 0.1526, 0.8881, 0.5934], ["O", 0.1157, 0.2484, 0.4778], ["Ca", 0.3852, 0.3685, 0.8423], ["Ca", 0.0344, 0.9401, 0.9417], ["Ca", 0.0864, 0.0829, 0.4428], ["O", 0.8961, 0.1617, 0.4496], ["O", 0.7842, 0.5107, 0.9564], ["O", 0.1496, 0.5473, 0.5082], ["O", 0.2408, 0.7951, 0.8928], ["O", 0.578, 0.3219, 0.8421], ["O", 0.7234, 0.2017, 0.3932], ["Ca", 0.2637, 0.7602, 0.9481], ["Ca", 0.7873, 0.9084, 0.5775], ["Ca", 0.4258, 0.9642, 0.5676], ["Ca", 0.356, 0.6816, 0.7849], ["O", 0.5272, 0.2809, 0.4399], ["Ca", 0.5017, 0.4879, 0.4376], ["O", 0.9708, 0.5819, 0.901], ["Ca", 0.9867, 0.3379, 0.6858], ["O", 0.302, 0.249, 0.3902], ["Ca", 0.5327, 0.0951, 0.4729], ["Al", 0.5266, 0.2582, 0.5321], ["Al", 0.7823, 0.1398, 0.5328], ["O", 0.1067, 0.2773, 0.6274], ["O", 0.9249, 0.199, 0.5218], ["Ca", 0.3102, 0.8896, 0.4675], ["O", 0.7159, 0.7412, 0.3898], ["O", 0.0516, 0.7322, 0.9588], ["O", 0.2389, 0.9732, 0.9513], ["O", 0.9542, 0.4769, 0.5593], ["Ca", 0.8505, 0.7144, 0.9362], ["O", 0.615, 0.2808, 0.6414], ["O", 0.8708, 0.3529, 0.7277], ["O", 0.3547, 0.2866, 0.6365], ["Ca", 0.9148, 0.4124, 0.8796], ["O", 0.4644, 0.4664, 0.3831], ["Ca", 0.6239, 0.1325, 0.6056], ["O", 0.4558, 0.7731, 0.9618], ["O", 0.6444, 0.7085, 0.8383], ["Ca", 0.4813, 0.8916, 0.6488], ["O", 0.4136, 0.239, 0.5031], ["Ca", 0.0291, 0.6511, 0.5406], ["O", 0.0249, 0.1172, 0.9164], ["O", 0.1567, 0.6748, 0.5838], ["Ca", 0.6747, 0.3811, 0.7175], ["O", 0.9055, 0.9019, 0.3717], ["O", 0.7055, 0.7024, 0.5168], ["O", 0.1581, 0.7605, 0.4589], ["O", 0.6593, 0.937, 0.4537], ["Ca", 0.5568, 0.8386, 0.412], ["Ca", 0.0447, 0.5119, 0.949], ["O", 0.5051, 0.0235, 0.6867], ["O", 0.8505, 0.4067, 0.3701], ["O", 0.9833, 0.8195, 0.5153], ["O", 0.4424, 0.7492, 0.4488], ["O", 0.2352, 0.558, 0.9589], ["O", 0.9086, 0.3925, 0.4784], ["O", 0.2898, 0.0697, 0.7491], ["O", 0.4259, 0.6492, 0.5185], ["Ca", 0.8286, 0.0745, 0.9046], ["O", 0.3237, 0.2942, 0.7934], ["Ca", 0.2665, 0.2133, 0.5894], ["O", 0.3334, 0.8738, 0.6126], ["Ca", 0.7975, 0.5569, 0.486], ["Ca", 0.7614, 0.2984, 0.9545], ["O", 0.8007, 0.9885, 0.5292], ["O", 0.4963, 0.0431, 0.8021], ["Ca", 0.3282, 0.4018, 0.9287], ["Ca", 0.5691, 0.3297, 0.899], ["Ca", 0.2523, 0.5085, 0.3902], ["O", 0.9566, 0.3125, 0.9672], ["O", 0.3083, 0.0706, 0.447], ["O", 0.4776, 0.9045, 0.8825], ["O", 0.6143, 0.625, 0.993], ["Ca", 0.3517, 0.4863, 0.694], ["O", 0.0415, 0.527, 0.3965], ["Ca", 0.7331, 0.3006, 0.4444], ["Al", 0.3318, 0.8812, 0.866], ["O", 0.7808, 0.2786, 0.8978], ["O", 0.1927, 0.3337, 0.6939], ["O", 0.1355, 0.9801, 0.4897], ["O", 0.915, 0.644, 0.4501], ["O", 0.672, 0.7624, 0.919], ["Al", 0.0563, 0.8527, 0.4783], ["O", 0.3872, 0.5688, 0.7404], ["O", 0.8857, 0.8783, 0.9794], ["Al", 0.2203, 0.3432, 0.651], ["O", 0.2234, 0.4998, 0.6458], ["Al", 0.7232, 0.3943, 0.642], ["O", 0.2201, 0.3855, 0.5675], ["Ca", 0.278, 0.2525, 0.7399], ["Ca", 0.8059, 0.8522, 0.4877], ["Ca", 0.9447, 0.1757, 0.6105], ["O", 0.3623, 0.7951, 0.8305], ["Ca", 0.4731, 0.2079, 0.6754], ["O", 0.3648, 0.3781, 0.9836], ["Al", 0.9579, 0.2474, 0.4809], ["O", 0.9621, 0.9086, 0.4466], ["O", 0.6784, 0.4964, 0.6735], ["Ca", 0.5459, 0.8583, 0.8098], ["O", 0.9654, 0.9799, 0.5924], ["O", 0.2815, 0.0238, 0.8564], ["Ca", 0.7425, 0.2308, 0.8407], ["O", 0.665, 0.4818, 0.7655], ["O", 0.7256, 0.0521, 0.9533], ["O", 0.442, 0.541, 0.8177], ["O", 0.6558, 0.1925, 0.5123], ["O", 0.7801, 0.1828, 0.5755]]}, "structure_after_r2scan": {"lattice_angstrom": [[11.336, 0.0, 0.0], [0.0, 11.336, 0.0], [0.0, 0.0, 40.441]], "sites_fractional": [["Ga", 0.9999, 0.9915, 0.348], ["Ga", 0.2035, 0.2067, 0.3551], ["Ga", 0.9757, 0.4773, 0.3563], ["Ga", 0.2642, 0.7673, 0.3493], ["Ga", 0.4902, 0.9726, 0.3477], ["Ga", 0.7725, 0.263, 0.3568], ["Ga", 0.4918, 0.4916, 0.3433], ["Ga", 0.782, 0.7834, 0.3531], ["As", 0.1192, 0.3683, 0.3208], ["As", 0.3667, 0.1202, 0.3166], ["As", 0.1274, 0.8726, 0.3131], ["As", 0.3725, 0.628, 0.3135], ["As", 0.6302, 0.3655, 0.3161], ["As", 0.8751, 0.1295, 0.3173], ["As", 0.6368, 0.8747, 0.315], ["As", 0.8809, 0.6276, 0.3188], ["Ga", 0.999, 0.2496, 0.2811], ["Ga", 0.2499, 0.9996, 0.2793], ["Ga", 0.9995, 0.7466, 0.2805], ["Ga", 0.2463, 0.4947, 0.2811], ["Ga", 0.4955, 0.2464, 0.281], ["Ga", 0.7529, 0.0059, 0.2804], ["Ga", 0.5053, 0.7524, 0.2799], ["Ga", 0.7524, 0.504, 0.2819], ["As", 0.125, 0.125, 0.2453], ["As", 0.375, 0.375, 0.2453], ["As", 0.125, 0.625, 0.2453], ["As", 0.375, 0.875, 0.2453], ["As", 0.625, 0.125, 0.2453], ["As", 0.875, 0.375, 0.2453], ["As", 0.625, 0.625, 0.2453], ["As", 0.875, 0.875, 0.2453], ["Ga", 0.0, 0.0, 0.2102], ["Ga", 0.25, 0.25, 0.2102], ["Ga", 0.0, 0.5, 0.2102], ["Ga", 0.25, 0.75, 0.2102], ["Ga", 0.5, 0.0, 0.2102], ["Ga", 0.75, 0.25, 0.2102], ["Ga", 0.5, 0.5, 0.2102], ["Ga", 0.75, 0.75, 0.2102], ["As", 0.125, 0.375, 0.1752], ["As", 0.375, 0.125, 0.1752], ["As", 0.125, 0.875, 0.1752], ["As", 0.375, 0.625, 0.1752], ["As", 0.625, 0.375, 0.1752], ["As", 0.875, 0.125, 0.1752], ["As", 0.625, 0.875, 0.1752], ["As", 0.875, 0.625, 0.1752], ["Ga", 0.0, 0.25, 0.1402], ["Ga", 0.25, 0.0, 0.1402], ["Ga", 0.0, 0.75, 0.1402], ["Ga", 0.25, 0.5, 0.1402], ["Ga", 0.5, 0.25, 0.1402], ["Ga", 0.75, 0.0, 0.1402], ["Ga", 0.5, 0.75, 0.1402], ["Ga", 0.75, 0.5, 0.1402], ["As", 0.125, 0.125, 0.1051], ["As", 0.375, 0.375, 0.1051], ["As", 0.125, 0.625, 0.1051], ["As", 0.375, 0.875, 0.1051], ["As", 0.625, 0.125, 0.1051], ["As", 0.875, 0.375, 0.1051], ["As", 0.625, 0.625, 0.1051], ["As", 0.875, 0.875, 0.1051], ["Ga", 0.9971, 0.001, 0.0691], ["Ga", 0.2558, 0.2466, 0.0682], ["Ga", 0.0004, 0.5015, 0.0713], ["Ga", 0.2458, 0.7548, 0.0698], ["Ga", 0.4954, 0.006, 0.0677], ["Ga", 0.7499, 0.2479, 0.0694], ["Ga", 0.5006, 0.4989, 0.0707], ["Ga", 0.7463, 0.7547, 0.0704], ["As", 0.1279, 0.3819, 0.0364], ["As", 0.3795, 0.1301, 0.0277], ["As", 0.1291, 0.8863, 0.0327], ["As", 0.3673, 0.6208, 0.0375], ["As", 0.6309, 0.38, 0.0352], ["As", 0.8632, 0.1157, 0.0322], ["As", 0.6216, 0.8776, 0.0342], ["As", 0.8816, 0.6341, 0.0377], ["Ga", 0.0131, 0.2389, 0.0073], ["Ga", 0.2255, 0.0275, 0.992], ["Ga", 0.9846, 0.772, 0.0013], ["Ga", 0.2671, 0.4864, 0.9991], ["Ga", 0.4955, 0.2874, 0.995], ["Ga", 0.7542, 0.9677, 0.9927], ["Ga", 0.5062, 0.73, 0.0045], ["Ga", 0.7411, 0.5316, 0.0038], ["Ca", 0.7863, 0.5536, 0.4093], ["O", 0.4012, 0.9168, 0.5074], ["Ca", 0.4535, 0.6336, 0.8645], ["Ca", 0.2978, 0.2539, 0.4515], ["O", 0.6596, 0.4298, 0.6058], ["O", 0.8349, 0.3577, 0.8274], ["Ca", 0.2762, 0.594, 0.4801], ["Ca", 0.6302, 0.4801, 0.822], ["Ca", 0.9875, 0.9725, 0.534], ["Ca", 0.5034, 0.2305, 0.388], ["Ca", 0.5683, 0.5673, 0.6368], ["Al", 0.0492, 0.205, 0.9426], ["Ca", 0.4619, 0.333, 0.6004], ["Ca", 0.5285, 0.8784, 0.9326], ["Ca", 0.8342, 0.3853, 0.7733], ["O", 0.671, 0.4696, 0.4455], ["O", 0.3843, 0.2067, 0.8916], ["Ca", 0.7536, 0.3432, 0.5646], ["Ca", 0.2694, 0.5216, 0.5551], ["Ca", 0.4429, 0.3758, 0.7715], ["O", 0.184, 0.0023, 0.5606], ["O", 0.1097, 0.078, 0.3734], ["Ca", 0.7812, 0.9923, 0.4188], ["O", 0.5753, 0.2929, 0.9562], ["O", 0.3865, 0.8582, 0.3651], ["O", 0.8314, 0.2754, 0.641], ["O", 0.2664, 0.452, 0.4433], ["O", 0.6761, 0.015, 0.8675], ["Ca", 0.4938, 0.6363, 0.7226], ["Ca", 0.5488, 0.5528, 0.5526], ["O", 0.4219, 0.5328, 0.5976], ["Ca", 0.305, 0.021, 0.3939], ["Ca", 0.5389, 0.5785, 0.9425], ["Ca", 0.4205, 0.9487, 0.7412], ["O", 0.1933, 0.7152, 0.3858], ["Ca", 0.7056, 0.8089, 0.8714], ["O", 0.4335, 0.6514, 0.669], ["O", 0.1209, 0.1516, 0.9807], ["Ca", 0.5169, 0.7567, 0.4968], ["O", 0.5493, 0.3563, 0.5459], ["O", 0.5755, 0.8857, 0.5974], ["Ca", 0.2797, 0.0623, 0.8037], ["O", 0.4477, 0.4768, 0.9003], ["Ca", 0.0558, 0.4311, 0.6029], ["O", 0.8876, 0.8238, 0.8988], ["Ca", 0.0586, 0.3412, 0.5268], ["Ca", 0.2803, 0.6262, 0.6271], ["Ca", 0.0123, 0.7345, 0.4093], ["Ca", 0.0392, 0.5008, 0.4566], ["Ca", 0.2307, 0.0946, 0.9026], ["O", 0.4346, 0.2844, 0.7188], ["O", 0.4474, 0.7605, 0.7605], ["O", 0.447, 0.1431, 0.5691], ["Ca", 0.2479, 0.0629, 0.5087], ["Ca", 0.0229, 0.7002, 0.8795], ["Ca", 0.4792, 0.0492, 0.8575], ["O", 0.5116, 0.025, 0.3902], ["O", 0.1329, 0.2843, 0.9146], ["Ca", 0.1204, 0.844, 0.5928], ["O", 0.0941, 0.2047, 0.4795], ["Ca", 0.3716, 0.3358, 0.8445], ["Ca", 0.0295, 0.9006, 0.9344], ["Ca", 0.0652, 0.0475, 0.4434], ["O", 0.873, 0.1342, 0.4485], ["O", 0.8038, 0.5065, 0.9623], ["O", 0.1257, 0.5172, 0.5107], ["O", 0.1872, 0.7894, 0.8962], ["O", 0.5641, 0.295, 0.8436], ["O", 0.7064, 0.1948, 0.3922], ["Ca", 0.2414, 0.7365, 0.9493], ["Ca", 0.7526, 0.8462, 0.5694], ["Ca", 0.3914, 0.9169, 0.5658], ["Ca", 0.323, 0.6322, 0.7872], ["O", 0.5054, 0.2604, 0.4406], ["Ca", 0.4802, 0.4715, 0.4387], ["O", 0.9648, 0.5359, 0.8994], ["Ca", 0.9539, 0.2785, 0.6846], ["O", 0.2933, 0.2262, 0.3916], ["Ca", 0.5044, 0.0606, 0.4709], ["Al", 0.4981, 0.2187, 0.5311], ["Al", 0.7559, 0.1019, 0.5304], ["O", 0.0749, 0.2294, 0.6275], ["O", 0.8964, 0.1668, 0.5202], ["Ca", 0.2864, 0.8498, 0.4637], ["O", 0.7078, 0.7264, 0.3894], ["O", 0.0344, 0.7126, 0.9609], ["O", 0.2309, 0.9565, 0.9515], ["O", 0.9238, 0.4397, 0.5596], ["Ca", 0.8116, 0.7069, 0.9416], ["O", 0.5829, 0.2269, 0.6395], ["O", 0.8404, 0.2956, 0.7267], ["O", 0.3229, 0.2402, 0.6368], ["Ca", 0.9249, 0.3655, 0.8774], ["O", 0.4436, 0.4577, 0.3836], ["Ca", 0.5978, 0.0816, 0.6022], ["O", 0.4333, 0.7455, 0.9638], ["O", 0.6224, 0.6797, 0.8368], ["Ca", 0.4516, 0.846, 0.6472], ["O", 0.386, 0.2001, 0.502], ["Ca", 0.9998, 0.6153, 0.5428], ["O", 0.9897, 0.0853, 0.922], ["O", 0.1274, 0.6296, 0.5858], ["Ca", 0.6468, 0.3308, 0.7176], ["O", 0.8964, 0.8908, 0.3716], ["O", 0.6846, 0.6737, 0.5221], ["O", 0.1309, 0.7116, 0.4579], ["O", 0.6362, 0.9035, 0.4526], ["Ca", 0.5384, 0.8074, 0.4117], ["Ca", 0.0153, 0.5045, 0.9516], ["O", 0.4675, 0.9736, 0.6871], ["O", 0.8437, 0.3988, 0.3708], ["O", 0.9589, 0.7798, 0.5148], ["O", 0.4271, 0.7022, 0.4492], ["O", 0.2147, 0.534, 0.9584], ["O", 0.8978, 0.3675, 0.4783], ["O", 0.2547, 0.0341, 0.751], ["O", 0.4026, 0.6173, 0.5222], ["Ca", 0.7951, 0.0503, 0.9103], ["O", 0.2999, 0.2608, 0.7958], ["Ca", 0.2357, 0.1692, 0.5889], ["O", 0.3018, 0.8276, 0.6121], ["Ca", 0.7748, 0.5252, 0.4885], ["Ca", 0.7678, 0.312, 0.954], ["O", 0.7761, 0.9517, 0.5254], ["O", 0.4656, 0.0015, 0.8033], ["Ca", 0.3051, 0.3759, 0.9285], ["Ca", 0.5569, 0.3003, 0.9005], ["Ca", 0.2379, 0.521, 0.3934], ["O", 0.9605, 0.3019, 0.9663], ["O", 0.2877, 0.0359, 0.4463], ["O", 0.4408, 0.8595, 0.8819], ["O", 0.628, 0.635, 0.9901], ["Ca", 0.3195, 0.4369, 0.6944], ["O", 0.0261, 0.5303, 0.3968], ["Ca", 0.708, 0.2751, 0.445], ["Al", 0.2918, 0.8471, 0.8669], ["O", 0.7713, 0.2562, 0.8994], ["O", 0.1609, 0.286, 0.6941], ["O", 0.1175, 0.9331, 0.4883], ["O", 0.8816, 0.6286, 0.4537], ["O", 0.6367, 0.7216, 0.9168], ["Al", 0.033, 0.8085, 0.4776], ["O", 0.3529, 0.5216, 0.7416], ["O", 0.8745, 0.8674, 0.9791], ["Al", 0.1882, 0.2959, 0.6511], ["O", 0.1915, 0.453, 0.6465], ["Al", 0.6911, 0.3404, 0.6413], ["O", 0.1892, 0.3434, 0.568], ["Ca", 0.2473, 0.2159, 0.7409], ["Ca", 0.7849, 0.8133, 0.4837], ["Ca", 0.9127, 0.1252, 0.6082], ["O", 0.3161, 0.747, 0.8335], ["Ca", 0.4432, 0.1597, 0.6749], ["O", 0.3732, 0.3817, 0.9822], ["Al", 0.9366, 0.2177, 0.4798], ["O", 0.9419, 0.8775, 0.4463], ["O", 0.6468, 0.4411, 0.6731], ["Ca", 0.5045, 0.8164, 0.81], ["O", 0.9311, 0.9292, 0.5889], ["O", 0.2575, 0.9944, 0.8568], ["Ca", 0.7259, 0.1988, 0.8436], ["O", 0.6442, 0.4295, 0.7666], ["O", 0.681, 0.9996, 0.954], ["O", 0.4264, 0.5048, 0.8184], ["O", 0.6277, 0.1559, 0.511], ["O", 0.752, 0.1427, 0.5733]]}, "definitions": "The barrier for holes is the channel's valence edge less the insulator's, and that for electrons is the insulator's conduction edge less the channel's. By our own rule, the glass's valence edge passes over one filled level for every 20 anions, which in oxides usually puts it 0.2 to 0.7 eV under the highest, and with nitrogen can put it further. Its conduction edge passes over up to as many empty levels that are spread over fewer than ten atoms.", "run_times": ["r²SCAN and HSE06 on the channel's crystal in our DFT code (8 atoms): 46 s on 16 vCPUs (Intel Xeon).", "melt, quench and vibrations of the glass with PET-MAD, 6 runs (113 atoms): 914 to 3,038 s each on 4 vCPUs (AMD EPYC, Intel Xeon).", "r²SCAN relaxation of the glass in our DFT code, 6 runs (113 atoms): 83 to 1,224 s each on 16 vCPUs (AMD EPYC, Intel Xeon).", "levels of the glass in our DFT code, once with HSE06 and twice with dielectric-dependent PBE0, 6 runs (113 atoms): 298 to 519 s each on 16 vCPUs (AMD EPYC, Intel Xeon).", "melt and quench of the insulator on the channel with PET-MAD, 10 runs (254 atoms): 912 to 3,707 s each on 16 vCPUs (AMD EPYC).", "r²SCAN relaxation of the stack in our DFT code, 10 runs (254 atoms): 466 to 1,104 s each on 16 vCPUs (AMD EPYC, Intel Xeon)."]}